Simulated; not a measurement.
{"formula": "ZrS3", "space_group": "P2_1/m", "property": "vacancy", "of": {"defect": "S vacancy", "site": ["S", "2e", 0.0274, 0.25, 0.8284], "charge": 0}, "method": {"name": "r²SCAN+rVV10 supercell, relaxed in a fixed cell", "program": "dft", "known_error": "In 25 pure metals the vacancy's energy was 0.3 eV from the measured one on average and up to 1.1 eV off, and five vacancies other than O's in compounds with a gap were 0.2 to 1.1 eV too low; no alloy or metallic compound was checked, and of magnetic compounds only two oxides, whose O vacancies were 0.3 and 0.9 eV too high."}, "notes": ["It is in a supercell of 64 atoms that repeats every 11.6 Å.", "In the compound the chemical potential of S is at most its element's, and wherever it is lower, the vacancy costs less by as much.", "Only the neutral defect was calculated, though in a crystal with a gap a charged one may cost less.", "An element's sites are numbered in the order in which the structure lists them.", "The remaining notes are on the crystal's structure and ground state.", "The gap in r²SCAN+rVV10 is typically 20 to 30% too narrow, by our tests."], "structure": {"cell": {"a": 5.147, "b": 3.637, "c": 9.014, "beta": 97.38}, "sites": [["Zr", "2e", 0.2153, 0.25, 0.3453], ["S", "2e", 0.0274, 0.25, 0.8284], ["S", "2e", 0.626, 0.25, 0.8316], ["S", "2e", 0.7375, 0.25, 0.4456]], "relaxed_in": "r²SCAN+rVV10", "starting_structure": "a calculated one from the Materials Project"}, "values": {"formation_energy_with_its_atom_put_in_its_element_eV": 0.68, "the_same_with_no_atom_moved_eV": 1.37, "element_as": "orthorhombic S₈ (space group Fddd)", "change_of_net_moment_muB": 0.0}, "ground_state": {"method": "r²SCAN+rVV10", "program": "dft", "energy_above_hull_meV_per_atom": 0, "magnetic_order": "none"}, "notes_on_the_results": {"notes": ["Of the sites that DFT relaxed, the cheapest is S1.", "Relaxing moves the nearest atom, S, by 1.03 Å inwards.", "The crystal's gap in r²SCAN+rVV10 is 1.44 eV, and the vacancy leaves no level deep in it, and no free electrons or holes.", "A learned potential (PET-OMat) gave DFT its first guesses, and found no other low minimum by pushing the atoms around this vacancy. From the undistorted crystal, DFT reached the same energy. Also relaxed: S2, at the same energy (its largest move is S's 1.04 Å). A further site was relaxed only with that potential, which puts S3 higher, though it can misrank them."]}, "run_times": {"this_property": ["The learned potential PET-OMat, relaxations of a supercell with a vacancy (63 atoms, 3 defect positions): 29 s on 16 vCPUs (AMD EPYC).", "r²SCAN+rVV10 relaxation in a fixed cell, 5 runs (4 k-points): from 2.3 min (63 atoms, 8 steps) to 5.5 min (64 atoms, 4 steps) on 16 vCPUs, summing to 20 min.", "r²SCAN+rVV10 single point, 12 runs (63 atoms): from 28 s (4 k-points) to 2.5 min (4 k-points, spin-polarised) on 16 vCPUs, summing to 17 min.", "r²SCAN+rVV10 single point, 2 runs (8 atoms): 9 s (32 k-points) and 13 s (128 k-points) on 4 vCPUs (Intel Xeon).", "Together these used 10 vCPU-hours.", "Its runs, timed or not, include those on the perfect crystal, but not any shared ones behind its element's energy."]}}